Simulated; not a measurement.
{"formula": "BaLaCuTeSe2", "space_group": "Cmcm", "property": "Bader charges", "method": {"name": "r²SCAN+rVV10, with Bader's analysis of the density", "program": "our DFT code", "known_error": "In our tests on over 100 crystals, our DFT code's and VASP's mean charges of an element differed by 0.01 e in the median, and by about 0.3 e at most, in perchlorates, where our DFT code's match a calculation with all the electrons."}, "notes": ["A Bader charge is not an oxidation state: in a salt it's usually smaller, and in an alloy it also counts how the atoms share the space.", "Our own script averages the atoms' charges, and gives any maximum of the density on a bond between two like atoms of a non-metal or metalloid to those atoms.", "The values leave out spin–orbit coupling.", "The remaining notes are on the crystal's structure and ground state.", "r²SCAN+rVV10 puts Cu's and Ag's filled d levels too high, so such a compound's gap is typically 0.6 to 1.1 eV too narrow, and can close."], "structure": {"cell": {"a": 4.337, "b": 14.332, "c": 11.715}, "sites": [["Ba", "4c", 0, 0.2323, 0.25], ["La", "4a", 0, 0, 0], ["Cu", "4c", 0, 0.5278, 0.25], ["Te", "4c", 0, 0.9188, 0.25], ["Se", "8f", 0, 0.3701, 0.5797]], "relaxed_in": "r²SCAN+rVV10", "starting_structure": "a calculated one from the Open Quantum Materials Database"}, "values": {"mean_charges_e": {"Ba": 1.45, "La": 1.79, "Cu": 0.22, "Te": -1.06, "Se": -1.2}, "mean_basin_volumes_Å3": {"Ba": 28.4, "La": 22.1, "Cu": 15.8, "Te": 41.2, "Se": 37.4}}, "ground_state": {"method": "r²SCAN+rVV10", "program": "our DFT code", "energy_above_hull_meV_per_atom": 27, "magnetic_order": "none"}, "run_times": {"this_property": ["Our DFT code, r²SCAN+rVV10 single point with Bader charges (12 atoms, 108 k-points): 44 s on 4 vCPUs (AMD EPYC)."]}}